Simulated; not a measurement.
{"formula": "LiBaCeBr6", "space_group": "P-31c", "property": "Bader charges", "method": {"name": "r²SCAN+U (U = 1 eV on Ce), with Bader's analysis of the density", "program": "our DFT code", "known_error": "In our tests on over 100 crystals, our DFT code's and VASP's mean charges of an element differed by 0.01 e in the median, and by about 0.3 e at most, in perchlorates, where our DFT code's match a calculation with all the electrons."}, "notes": ["A Bader charge is not an oxidation state: in a salt it's usually smaller, and in an alloy it also counts how the atoms share the space.", "Our own script averages the atoms' charges, and gives any maximum of the density on a bond between two like atoms of a non-metal or metalloid to those atoms.", "The remaining notes are on the crystal's structure and ground state.", "In our tests on UO₂, CeO₂ and CeF₃, the gap in r²SCAN+U was about 1 to 3 eV too narrow (against the measured gaps in Chen and Kaltsoyannis, J. Phys. Chem. C 126, 11426, 2022; Lukens et al., Chemical Science, 2023; and Itoh et al., Journal of Luminescence, 2009).", "r²SCAN+U can choose the wrong magnetic order, or give one to a crystal that really has none."], "caution": "The crystal's structure or ground state is in some doubt; see the notes after the results.", "structure": {"cell": {"a": 7.309, "c": 14.013}, "sites": [["Li", "2c", "1/3", "2/3", 0.25], ["Ba", "2b", 0, 0, 0], ["Ce", "2d", "2/3", "1/3", 0.25], ["Br", "12i", 0.0146, 0.3682, 0.1339]], "relaxed_in": "r²SCAN+U (U = 1 eV on Ce)", "starting_structure": "a calculated one from the Alexandria database"}, "values": {"mean_charges_e": {"Li": 0.92, "Ba": 1.61, "Ce": 2.01, "Br": -0.76}, "mean_basin_volumes_Å3": {"Li": 4.1, "Ba": 29.5, "Ce": 21.1, "Br": 43.8}}, "ground_state": {"method": "r²SCAN+U", "program": "our DFT code", "energy_above_hull_meV_per_atom": 45, "magnetic_order": "ferromagnetic", "kind_of_order_is_decided_in_this_method": false}, "notes_on_the_results": {"notes": ["The basins leave out 2% of the cell, where the density is under 0.001 electrons per bohr³.", "The remaining notes are on the crystal's structure and ground state.", "The magnetic order is undecided, since the lowest states are too close to rank with confidence. The spins lie 7.3 Å or more apart and hardly couple, so they would be paramagnetic at all but the lowest temperatures."]}, "run_times": {"this_property": ["Our DFT code, r²SCAN+U single point with Bader charges (18 atoms, 75 k-points, spin-polarised): 33 s on 16 vCPUs (Intel Xeon)."]}}